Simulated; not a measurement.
{"formula": "Ba2MgPt2In3", "space_group": "Cm", "property": "Bader charges", "method": {"name": "r²SCAN, with Bader's analysis of the density", "program": "our DFT code", "known_error": "In our tests on over 100 crystals, our DFT code's and VASP's mean charges of an element differed by 0.01 e in the median, and by about 0.3 e at most, in perchlorates, where our DFT code's match a calculation with all the electrons."}, "notes": ["Sites are numbered by element in the order of the structure's list, and are given only where an element's atoms differ by 0.05 e or more.", "A Bader charge is not an oxidation state: in a salt it's usually smaller, and in an alloy it also counts how the atoms share the space.", "Our own script averages the atoms' charges, and gives any maximum of the density on a bond between two like atoms of a non-metal or metalloid to those atoms.", "Electrons between the atoms, as in an electride, count as an atom's unless the density has a maximum there.", "The values leave out spin–orbit coupling."], "values": {"mean_charges_e": {"Ba": 1.21, "Mg": 1.34, "Pt": -1.77, "In": -0.07}, "charges_of_unlike_sites_e": {"Pt1": -1.65, "Pt2": -1.89, "In1": -0.02, "In2": -0.25, "In3": 0.06}, "mean_basin_volumes_Å3": {"Ba": 28.3, "Mg": 10.4, "Pt": 31.9, "In": 27.8}}, "structure": {"cell": {"a": 11.614, "b": 4.545, "c": 8.115, "beta": 90.09}, "sites": [["Ba", "2a", 0, 0, 0], ["Ba", "2a", 0.0995, 0, 0.4976], ["Mg", "2a", 0.3696, 0, 0.6895], ["Pt", "2a", 0.2747, 0, -0.0005], ["Pt", "2a", 0.8278, 0, 0.5023], ["In", "2a", 0.3849, 0, 0.3103], ["In", "2a", 0.7143, 0, 0.8044], ["In", "2a", 0.7175, 0, 0.1909]], "relaxed_in": "r²SCAN", "starting_structure": "a calculated one from the Open Quantum Materials Database"}, "ground_state": {"method": "r²SCAN", "program": "our DFT code", "energy_above_hull_meV_per_atom": 19, "magnetic_order": "none"}, "run_times": {"this_property": ["Our DFT code, r²SCAN single point with Bader charges (8 atoms, 432 k-points): 21 s on 16 vCPUs (AMD EPYC)."]}}